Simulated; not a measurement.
{"formula": "YAgS2", "space_group": "P-42_1m", "property": "relaxed structure and formation energy", "method": {"name": "r²SCAN", "program": "dft", "known_error": "On compounds other than oxides and halides in our tests, it missed measured formation enthalpies by 0.06 eV per atom and volumes by 1.6% on average. Its competing phases and elements may have used any of our builds. Put on one zero, their energies agreed within 0.13 meV per atom in nine of ten, but about one magnetic run in fifty ended in another state."}, "notes": ["A learned potential took the relaxation's first steps, and DFT finished it. No distortion of lower symmetry was looked for, except any that an order of spins or orbitals brings, so the crystal may be unstable against one.", "The hull is built from a list of measured and predicted phases of these elements, in the same method. Most of those were relaxed by a learned potential and then loosely by DFT, which in a few left the potential's cell as it was.", "In our tests the cohesive energies of 22 transition metals missed by 0.4 eV per atom on average, and a compound carries its elements' errors in proportion.", "The formation energy is relative to fcc Ag, hcp Y (ferromagnetic in r²SCAN, unlike the real metal; the moments lower that metal by about 40 meV per Y atom) and orthorhombic S₈.", "r²SCAN puts Cu's and Ag's filled d levels too high, so such a compound's gap is typically 0.6 to 1.1 eV too narrow, and can close."], "structure": {"cell": {"a": 6.545, "c": 4.093}, "sites": [["Ag", "2a", 0, 0, 0], ["Y", "2c", 0, 0.5, 0.2335], ["S", "4e", 0.2004, 0.7004, 0.7352]], "relaxed_in": "r²SCAN", "before_relaxation": {"source": "a calculated one from the Open Quantum Materials Database", "space_group": "P-42_1m", "cell": {"a": 6.551, "c": 4.126}, "sites": [["Ag", "2a", 0, 0, 0], ["Y", "2c", 0, 0.5, 0.2266], ["S", "4e", 0.2002, 0.7002, 0.7317]]}}, "values": {"formation_energy_eV_per_atom": -1.563, "energy_above_hull_meV_per_atom": 0, "cohesive_energy_eV_per_atom": 4.79, "band_gap_eV": 1.63, "gap_is_direct": true, "least_direct_gap_eV": 1.63, "density_g_per_cm3": 4.94, "volume_Å3_per_atom": 21.92, "magnetic_order": "none", "dimensions_of_bonding": 3, "is_polar": false, "nearest_neighbours_Å": {"Ag–S": 2.6, "Y–S": 2.76}, "neighbours": {"Ag": "4 S at 2.60 Å and 4 Y at 3.41 Å", "Y": "6 S (2 at 2.76, 2 at 2.77 and 2 at 2.78 Å) and 4 Ag at 3.41 Å [YS₆ octahedron, angles 84 to 96°]", "S": "2 Ag at 2.60 Å and 3 Y (1 at 2.76, 1 at 2.77 and 1 at 2.78 Å)"}, "lowest_mixture_of_other_formulas": [{"formula": "Y2S3", "space_group": "Ia-3", "share_of_atoms": 0.625, "formation_energy_eV_per_atom": -2.408, "structure_is_by_analogy": true}, {"formula": "Ag2S", "space_group": "Cmcm", "share_of_atoms": 0.375, "formation_energy_eV_per_atom": -0.125, "structure_is_from": "the Materials Project"}], "energy_above_that_mixture_meV_per_atom": -11}, "notes_on_the_results": {"notes": ["Through its 4 S, Ag shares edges with 4 Y, and corners with 4 Ag (Ag–S–Ag 126°) and 4 Y. Through its 6 S, Y shares edges with 4 Ag and 2 Y, and corners with 4 Ag and 8 Y (Y–S–Y 130 to 135°).", "The Y₂S₃ in the mixture lies 9 meV per atom below a measured form, which is in space group P2_1/m (COD 4030479).", "Another structure of this formula, one built by analogy with a form of YCuS₂, in space group Pnma, lies 3 meV per atom below the crystal, which counts as a tie, and its volume is about 4% larger.", "The relaxed crystal is itself among the listed phases, one built by analogy with a form of YAgTe₂.", "No moments survive from a start with parallel spins.", "The band gap is direct, at Γ."]}, "run_times": {"relaxation_and_ground_state": ["The learned potential PET-MAD, first guess at the structure, which DFT may not use (8 atoms): 10 s on 4 vCPUs (Intel Xeon).", "r²SCAN single point, 2 runs (8 atoms): 10 s (48 k-points, spin-polarised) and 14 s (216 k-points) on 4 vCPUs (AMD EPYC).", "r²SCAN relaxation (8 atoms, 48 k-points, 4 steps): 9 s on 4 vCPUs (AMD EPYC).", "r²SCAN single point with band energies, 2 runs (8 atoms, 48 k-points): 8 s (bands at 10 k-points) and 17 s (bands at 60 k-points) on 4 vCPUs (AMD EPYC).", "Together these used 4.5 vCPU-minutes."]}}